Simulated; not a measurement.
{"reaction": "BCl3(NH2Me) → BCl3 + MeNH2", "what": "Loss of NH2Me from trichloro(methylamine)boron as a neutral molecule, in the gas", "ligands": {"NH2Me": "methylamine"}, "about": "Each species is calculated as one uncharged molecule in vacuum, in its lowest form found, whatever its form in a real solid, liquid or vapour. Molecules are chosen to fill series, and some have never been made.", "series": ["Loss of NH2Me from MCl3(NH2Me) as a neutral molecule, in the gas", "Loss of L from BCl3L as a neutral molecule, in the gas", "Loss of NH2Me from B(NH2Me)Z3 as a neutral molecule, in the gas"], "method": {"program": "The DFT code, in Gaussian basis sets, with all electrons and scalar relativity (X2C).", "structures": "Shapes, conformers and spins were searched with the learned potential OrbMol-v2. The lowest few of each spin were then relaxed in PBE0-D3(BJ), which also gave the harmonic vibrations. That used x2c-TZVPPall on C and H, and the energies' basis on other atoms.", "energies": "Single points on those structures, each with a search for lower electronic states, in x2c-TZVPPall (quadruple zeta from K on) with added diffuse functions, and with no counterpoise correction. Open shells are unrestricted, and so is a singlet where that lowers it. Each species has the spin that is lowest in ωB97M-V, which is the main method. ωB97M(2) is a double hybrid.", "CCSD(T)": "On restricted Hartree–Fock orbitals, in x2c-TZVPPall, plus MP2's change on going to x2c-QZVPPall with added diffuse functions. Hf to Hg instead have cc-pwCVTZ-PP and cc-pwCVQZ-PP, with core potentials. The valence is correlated, with any shells just under it, and the rest is frozen. It isn't extrapolated to a complete basis.", "thermal_terms": "An ideal gas at 1 bar, of rigid rotors with PBE0-D3(BJ)'s unscaled harmonic vibrations. The entropy of modes under about 100 cm⁻¹ is damped by Grimme's formula. Only one conformer counts, so entropies and free energies of floppy molecules are rough. All the methods share these terms, and the spin–orbit shift.", "charges_and_bond_orders": "Intrinsic charges and spin populations come from the DFT code's own form of intrinsic atomic orbitals, and bond orders are Wiberg–Mayer indices in similar orbitals.", "spin_orbit_coupling": "Only degenerate radicals' first-order lowering is counted, from their PBE0 orbitals, or for a free atom from the DFT code's built-in PBE atom."}, "check_against_measurements": "On 25 measured binding enthalpies of neutral ligands (mostly CO on transition metals, and amines and ethers on group 13), ωB97M-V is off by a mean of 13 kJ/mol (12%), and misses the marks that were set beforehand. Its changes between like molecules are 52% off, and 23 of the 27 clear ones have the right sign. The other methods' mean errors are PBE0-D3(BJ) 14% (a miss), r²SCAN-D4 17% (a miss), ωB97M(2) 27% (a miss), CCSD(T) 9.9% on 18. CCSD(T)'s leaves out 2 cases with a free Cu atom or opposed spins, withheld by a rule made after this check showed that such values can be far off.", "check_of_the_search": "Of 139 random reactions that were searched again, with 2.5 times the effort and other random starts, 0 of 263 species and 2 of 32 saddles came out over 4 kJ/mol lower. The largest fall in a barrier was 41 kJ/mol (13%). The reaction enthalpies moved by a mean of 0.1 kJ/mol (0.04%). That leaves out 1 whose repeat hadn't ended.", "products_less_reactants": {"enthalpy_at_298_K_kJ_per_mol": {"ωB97M-V": 126.8, "PBE0-D3(BJ)": 129.2, "r²SCAN-D4": 122.6, "ωB97M(2)": 128.5, "CCSD(T)": 127.8}, "agreement": "The 5 values agree on its sign. They span 7 kJ/mol, or 5% of ωB97M-V's.", "its_parts_kJ_per_mol": {"ωB97M-V electronic energy": 138.5, "spin–orbit shift": 0.0, "PBE0-D3(BJ) zero-point energy": -14.5, "heating to 298 K": 2.8}, "PBE0-D3(BJ)_entropy_at_298_K_J_per_mol_K": 164, "ωB97M-V_Gibbs_energy_at_1_bar_kJ_per_mol": {"298 K": 78, "500 K": 44, "700 K": 12}, "D3(BJ)_dispersion's_part_of_PBE0's_value_kJ_per_mol": 14.1}, "the_broken_bond_in_PBE0-D3(BJ)": {"ligand": "NH2Me", "distances_Å": {"B–N": 1.612}, "bond_order": 0.72, "relaxed_force_constant_N_per_m": 222, "ligand's_intrinsic_charge_e": 0.49, "ligand's_Bader_charge_e": 0.09, "electronic_energy_to_part_the_unrelaxed_fragments_kJ_per_mol": 249, "their_relaxation_afterwards_kJ_per_mol": {"the rest": -105, "the ligand": -3}}, "ceilings_on_the_rate": {"method": "A rough ceiling, as no path was searched: the equilibrium constant, times the rate at which the two products would rejoin if every collision of hard spheres 5 Å across did so, and at most kT/h. A barrier to rejoining, a change of spin or the need to line up makes the real rate lower, perhaps by powers of ten. It's the forward rate alone, in the high-pressure limit, so a small molecule at a reactor's pressure can be far slower, and a surface far faster. The rates aren't checked against measurements, and an error of 10 kJ/mol changes one 8-fold at 300 °C. The methods share their entropies, whose error can be tenfold too, and isn't in the spread.", "200 °C": {"log10_of_the_rate_per_s": {"ωB97M-V": 4.5, "PBE0-D3(BJ)": 4.2, "r²SCAN-D4": 5.0, "ωB97M(2)": 4.3, "CCSD(T)": 4.4}, "spread_across_methods_in_powers_of_ten": 0.7, "in_ωB97M-V": {"set_by": "the products' parting", "ΔH_kJ_per_mol": 126, "log10_of_the_prefactor_of_exp(−ΔH/RT)_per_s": 18.4}}, "300 °C": {"log10_of_the_rate_per_s": {"ωB97M-V": 6.9, "PBE0-D3(BJ)": 6.7, "r²SCAN-D4": 7.3, "ωB97M(2)": 6.7, "CCSD(T)": 6.8}, "spread_across_methods_in_powers_of_ten": 0.6, "in_ωB97M-V": {"set_by": "the products' parting", "ΔH_kJ_per_mol": 124, "log10_of_the_prefactor_of_exp(−ΔH/RT)_per_s": 18.2}}, "400 °C": {"log10_of_the_rate_per_s": {"ωB97M-V": 8.6, "PBE0-D3(BJ)": 8.4, "r²SCAN-D4": 8.9, "ωB97M(2)": 8.4, "CCSD(T)": 8.5}, "spread_across_methods_in_powers_of_ten": 0.5, "in_ωB97M-V": {"set_by": "the products' parting", "ΔH_kJ_per_mol": 123, "log10_of_the_prefactor_of_exp(−ΔH/RT)_per_s": 18.1}}}, "species": [{"species": "BCl3(NH2Me)", "name": "trichloro(methylamine)boron", "formula": "CH5BCl3N", "spin": "singlet", "starts_relaxed": {"by the learned potential": 32, "by DFT, until clearly higher": 1}, "in_PBE0-D3(BJ)": {"bonds_to_the_centre": [{"ligand": "Cl", "count": 3, "distances_Å": {"B–Cl": 1.828}, "bond_order": 0.98, "relaxed_force_constant_N_per_m": 237, "ligand's_intrinsic_charge_e": -0.21}, {"ligand": "NH2Me", "count": 1, "distances_Å": {"B–N": 1.612}, "bond_order": 0.72, "relaxed_force_constant_N_per_m": 222, "ligand's_intrinsic_charge_e": 0.49}], "angles_degrees": {"Cl–B–Cl": [113], "Cl–B–N": [104, 107]}, "centre's_charge_e": {"intrinsic": 0.14, "Bader": 2.05}, "dipole_moment_D": 6.28, "highest_filled_level_eV": -8.01, "orbital_gap_eV": 7.18, "zero_point_energy_kJ_per_mol": 203.3, "entropy_at_298_K_J_per_mol_K": 366, "strongest_harmonic_infrared_bands_[cm⁻¹,km/mol]": [[766, 154], [812, 145], [869, 174], [1128, 68], [1333, 85]], "atoms_Å": "B 0.000 0.000 0.000; Cl 1.342 0.787 -0.959; Cl -1.643 0.186 -0.796; Cl 0.360 -1.728 0.474; C 1.039 0.882 2.257; N -0.141 0.838 1.370; H 0.819 1.477 3.141; H 1.866 1.317 1.703; H 1.291 -0.137 2.539; H -0.412 1.779 1.094; H -0.939 0.440 1.860"}}, {"species": "BCl3", "name": "boron trichloride", "formula": "BCl3", "spin": "singlet", "starts_relaxed": {"by the learned potential": 16, "by DFT, until clearly higher": 3}, "in_PBE0-D3(BJ)": {"bonds_to_the_centre": [{"ligand": "Cl", "count": 3, "distances_Å": {"B–Cl": 1.737}, "bond_order": 1.21, "relaxed_force_constant_N_per_m": 364, "ligand's_intrinsic_charge_e": -0.05}], "angles_degrees": {"Cl–B–Cl": [120]}, "centre's_charge_e": {"intrinsic": 0.14, "Bader": 2.07}, "dipole_moment_D": 0.0, "highest_filled_level_eV": -9.11, "orbital_gap_eV": 7.33, "zero_point_energy_kJ_per_mol": 20.2, "entropy_at_298_K_J_per_mol_K": 290, "strongest_harmonic_infrared_bands_[cm⁻¹,km/mol]": [[252, 1], [456, 4], [973, 698]], "atoms_Å": "B 0.000 0.000 0.000; Cl 0.455 -1.062 -1.298; Cl -0.005 1.720 -0.246; Cl -0.449 -0.658 1.544"}}, {"species": "MeNH2", "name": "methylamine", "formula": "CH5N", "smiles": "CN", "spin": "singlet"}], "run_times": ["search over shapes, conformers and spins, with the learned potential OrbMol-v2, 3 runs (4 to 11 atoms): 12 to 57 s each on 4 vCPUs (AMD EPYC, Intel Xeon).", "PBE0-D3(BJ) relaxations and vibrations, in the DFT code, 3 runs (4 to 11 atoms): 18 to 110 s each on 4 vCPUs (AMD EPYC).", "single points in four functionals, with PBE0's charges and bond orders, in the DFT code, 3 runs (4 to 11 atoms): 11 to 93 s each on 4 vCPUs (AMD EPYC).", "CCSD(T) in a triple-zeta basis, and MP2 in a quadruple-zeta one, in the DFT code (11 atoms): 103 s on 16 vCPUs (Intel Xeon).", "CCSD(T) in a triple-zeta basis, and MP2 in a quadruple-zeta one, in the DFT code (4 atoms): 7 s on 8 vCPUs (AMD EPYC).", "CCSD(T) in a triple-zeta basis, and MP2 in a quadruple-zeta one, in the DFT code (7 atoms): 5 s on 4 vCPUs (AMD EPYC).", "PBE0-D3(BJ) single points of the two unrelaxed fragments, in the DFT code (4 atoms): 8 s on 4 vCPUs (AMD EPYC)."]}